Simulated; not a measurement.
{"formula": "Na2ZnS2", "space_group": "P2_1/c", "property": "spin–orbit splittings at the band edges", "method": {"name": "r²SCAN with spin–orbit coupling", "program": "dft", "known_error": "In our tests on 11 semiconductors with no atom heavier than tellurium, r²SCAN's split-off energies were typically 5% under the measured ones (in Carrier and Wei, arXiv:cond-mat/0403409), while its gaps are usually too narrow, and its spin splittings have had only one test against measurement (Sakano et al., arXiv:1205.3005)."}, "notes": ["The bands, and so the gap, were made self-consistent with spin–orbit coupling, with no atom moved.", "The crystal has an inversion, which with time reversal keeps every level twofold, so no band's spins are split.", "The remaining notes are on the crystal's structure and ground state.", "The gap in r²SCAN is typically 20 to 30% too narrow, by our tests."], "caution": "Some of these results are doubtful; see the notes after them.", "structure": {"cell": {"a": 8.817, "b": 7.032, "c": 6.821, "beta": 93.89}, "sites": [["Na", "4e", 0.0508, 0.2365, 0.0114], ["Na", "4e", 0.3232, 0.6718, 0.9516], ["Zn", "4e", 0.3718, 0.0954, 0.8457], ["S", "4e", 0.146, 0.543, 0.2477], ["S", "4e", 0.4123, 0.1116, 0.1956]], "relaxed_in": "r²SCAN", "starting_structure": "a calculated one from the Alexandria database"}, "values": {"r²SCAN_gap_without_the_coupling_eV": 2.96, "r²SCAN_gap_with_the_coupling_eV": 2.95, "valence_top_at": "Γ", "conduction_bottom_at": "Γ", "valence_spin_splitting_meV": 0, "valence_spin_splitting_coefficient_α_eV_Å": 0, "conduction_spin_splitting_meV": 0, "conduction_spin_splitting_coefficient_α_eV_Å": 0}, "ground_state": {"method": "r²SCAN", "program": "dft", "energy_above_hull_meV_per_atom": 5, "magnetic_order": "none"}, "notes_on_the_results": {"notes": ["Without the coupling, the valence edge at Γ has three levels within 120 meV. With it, the second pair of levels there lies 53 meV lower than the first, and the third 140 meV lower. The closest fit to one threefold level has a split-off energy of 62 meV. That doesn't count as a value, since without the coupling another level lies only 281 meV beyond them, and may be among those pairs.", "Without the coupling, the conduction edge isn't a threefold level that lies clear of the other bands, so it gets no split-off energy."]}, "run_times": {"this_property": ["r²SCAN+SOC single point with band energies (20 atoms, 24 k-points, with a search for the band edges over many further k-points): 8 s on 16 vCPUs (AMD EPYC)."]}}